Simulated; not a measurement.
{"formula": "C10H14B2Cl4N2O4Pt", "space_group": "P-1", "property": "relaxed structure and formation energy", "method": {"name": "r²SCAN+rVV10", "program": "dft", "known_error": "On molecular and organic crystals with hydrogen in our tests, none with a Hubbard U, it put 14 formation energies 0.1 eV per atom below their measured enthalpies, and made volumes 5% too small, on average. Its competing phases and elements may have used any of our builds. Put on one zero, their energies agreed within 0.13 meV per atom in nine of ten, but about one magnetic run in fifty ended in another state."}, "notes": ["The values with spin–orbit coupling rest on a further run, with no atom moved. All the others leave it out.", "The hull is built from a list of measured and predicted phases of these elements, in the same method. Most of those were relaxed by a learned potential and then loosely by DFT, which in a few left the potential's cell as it was.", "In our tests the cohesive energies of 22 transition metals missed by 0.4 eV per atom on average, and a compound carries its elements' errors in proportion.", "The formation energy leaves out zero-point energy, which matters with so much hydrogen, and in our tests those of compounds rich in N–H bonds lay 0.06 to 0.19 eV per atom below their measured enthalpies.", "The cohesive energy is relative to free atoms, and not to free molecules.", "An organic compound can lie far above the hull and still keep, since its bonds change only over high barriers.", "The groups are judged by their atoms' distances, and leave out bonds to metals.", "A label such as H1 counts that element's sites, in the structure's order.", "Our list of phases has no other structure of this formula, so none was compared.", "In a crystal of molecules, the gap in r²SCAN+rVV10 was typically 35 to 45% narrower than by G₀W₀ in our tests.", "With spin–orbit coupling a gap in r²SCAN+rVV10 is usually too narrow, so it needn't be nearer the real one than the gap without."], "structure": {"cell": {"a": 7.152, "b": 7.74, "c": 8.105, "alpha": 69.99, "beta": 77.37, "gamma": 83.76}, "sites": [["N", "2i", 0.3674, 0.1594, 0.5936], ["H", "2i", 0.0544, 0.6103, 0.1695], ["H", "2i", 0.1641, 0.2973, 0.0417], ["H", "2i", 0.1835, 0.2451, 0.414], ["H", "2i", 0.1924, 0.7133, 0.4464], ["H", "2i", 0.2653, 0.0738, 0.6849], ["H", "2i", 0.4267, 0.4516, 0.1771], ["H", "2i", 0.4473, 0.9194, 0.2282], ["Pt", "1a", 0, 0, 0], ["B", "2i", 0.2046, 0.4832, 0.7966], ["C", "2i", 0.3249, 0.2599, 0.4336], ["C", "2i", 0.3269, 0.7193, 0.4842], ["C", "2i", 0.3613, 0.6147, 0.6539], ["C", "2i", 0.4604, 0.3731, 0.3067], ["C", "2i", 0.4645, 0.8338, 0.3614], ["O", "2i", 0.0393, 0.4745, 0.7434], ["O", "2i", 0.2531, 0.388, 0.9569], ["Cl", "2i", 0.0262, 0.0531, 0.2575], ["Cl", "2i", 0.2799, 0.8209, 0.0069]], "relaxed_in": "r²SCAN+rVV10", "before_relaxation": {"source": "a measured one from the Crystallography Open Database", "space_group": "P-1", "cell": {"a": 7.366, "b": 8.049, "c": 8.186, "alpha": 68.77, "beta": 77.99, "gamma": 85.52}, "sites": [["N", "2i", 0.3643, 0.1558, 0.593], ["H", "2i", 0.015, 0.606, 0.193], ["H", "2i", 0.194, 0.301, 0.025], ["H", "2i", 0.209, 0.2486, 0.4098], ["H", "2i", 0.2234, 0.721, 0.4571], ["H", "2i", 0.283, 0.078, 0.653], ["H", "2i", 0.4337, 0.439, 0.197], ["H", "2i", 0.4518, 0.9092, 0.2495], ["Pt", "1a", 0, 0, 0], ["B", "2i", 0.2138, 0.4858, 0.7945], ["C", "2i", 0.325, 0.2554, 0.435], ["C", "2i", 0.3379, 0.7255, 0.4863], ["C", "2i", 0.3693, 0.6195, 0.6525], ["C", "2i", 0.4591, 0.3696, 0.3084], ["C", "2i", 0.4735, 0.8386, 0.3621], ["O", "2i", 0.0535, 0.4808, 0.742], ["O", "2i", 0.2605, 0.3863, 0.9502], ["Cl", "2i", 0.0309, 0.0483, 0.254], ["Cl", "2i", 0.2612, 0.8222, 0.0131]]}}, "values": {"formation_energy_eV_per_atom": -0.57, "energy_above_hull_meV_per_atom": 195, "cohesive_energy_eV_per_atom": 4.75, "band_gap_eV": 2.29, "gap_is_direct": true, "least_direct_gap_eV": 2.29, "density_g_per_cm3": 2.36, "volume_Å3_per_atom": 11.11, "magnetic_order": "none", "formation_energy_with_spin_orbit_eV_per_atom": -0.568, "band_gap_with_spin_orbit_eV": 2.01, "least_direct_gap_with_spin_orbit_eV": 2.01, "covalent_groups_of_non_metals_per_formula_unit": {"C5H7BNO2": 2}, "dimensions_of_bonding": 0, "is_polar": false, "nearest_neighbours_Å": {"H–O": 0.97, "N–H": 1.03, "H–C": 1.08, "B–O": 1.36, "C–C": 1.38, "H–Cl": 2.23, "Pt–Cl": 2.31}, "neighbours": {"N": "1 H at 1.03 Å and 2 C at 1.34 and 1.35 Å (C–N–C 123°)", "H1": "1 O at 0.97 Å, facing 1 Cl at 2.27 Å (O–H···Cl 170°)", "H2": "1 O at 0.97 Å, facing 1 Cl at 2.23 Å (O–H···Cl 166°)", "H3, H4, H6 and H7": "1 C at 1.08 Å", "H5": "1 N at 1.03 Å, facing 1 Cl at 2.29 Å (N–H···Cl 148°)", "Pt": "4 Cl at 2.31 Å [PtCl₄ square]", "B": "2 O at 1.36 Å (127° apart) and 1 C at 1.58 Å", "C1 and C5": "1 H at 1.08 Å, 1 N at 1.34 to 1.35 Å and 1 C at 1.38 Å (N–C–C 119°)", "C2 and C4": "1 H at 1.08 Å and 2 C at 1.38 to 1.40 Å (C–C–C 120°)", "C3": "2 C at 1.40 Å (118° apart) and 1 B at 1.58 Å", "O1 and O2": "1 H at 0.97 Å and 1 B at 1.36 Å", "Cl1": "2 H at 2.23 and 2.29 Å (bonded to other atoms) and 1 Pt at 2.31 Å", "Cl2": "1 H at 2.27 Å (bonded to another atom) and 1 Pt at 2.31 Å"}, "lowest_mixture_of_other_formulas": [{"formula": "C", "share_of_atoms": 0.25}, {"formula": "NH4Cl", "space_group": "P-43m", "share_of_atoms": 0.243, "formation_energy_eV_per_atom": -0.706, "structure_is_from": "the Materials Project"}, {"formula": "B2O3", "space_group": "Cmc2_1", "share_of_atoms": 0.135, "formation_energy_eV_per_atom": -2.582, "structure_is_from": "the Materials Project"}, {"formula": "(H3O)Cl", "space_group": "R3m", "share_of_atoms": 0.135, "formation_energy_eV_per_atom": -0.969, "structure_is_from": "the Materials Project"}, {"formula": "(NH4)2PtCl6", "space_group": "P2_1/c", "share_of_atoms": 0.115, "formation_energy_eV_per_atom": -0.754, "structure_is_by_analogy": true}, {"formula": "CH4", "space_group": "I-43m", "share_of_atoms": 0.101, "formation_energy_eV_per_atom": -0.258, "structure_is_from": "the Materials Project"}, {"formula": "Pt", "share_of_atoms": 0.02}], "energy_above_that_mixture_meV_per_atom": 195}, "measured": ["Measured at an unlisted temperature: a = 7.366 Å, b = 8.049 Å, c = 8.186 Å, α = 68.77°, β = 77.99° and γ = 85.52° (Campos-Gaxiola et al., Crystal Growth & Design, 2010; COD 4501717). The relaxed volume is 7.1% smaller. In the measured cell, the relaxed fractional coordinates put every atom but H within 0.14 Å of its measured place, and every H within 0.31 Å. A measured place of H is often rough, above all where it was found with X-rays, which hardly see H and put it too near the atom that it is bonded to.", "Measured: volume 11.96 Å³/atom (293 K, diffraction).", "Measured: volume 11.71 Å³/atom (293 K, diffraction)."], "notes_on_the_results": {"notes": ["DFT reaches this structure both by itself and after a learned potential has taken the relaxation's first steps. No distortion of lower symmetry was looked for, except any that an order of spins or orbitals brings, so the crystal may be unstable against one.", "Its volume ends 7% smaller than in the measured structure from which it began. The calculation leaves out thermal and zero-point expansion.", "The strongest bonds, judged by their lengths, form separate C₅H₇BO₂N and PtCl₄ groups, and the shortest contact between those is H–Cl at 2.23 Å. Between atoms other than H it is O–Cl at 3.19 Å.", "The formation energy is relative to N₂ molecules, H₂ molecules, fcc Pt, α-rhombohedral B, graphite, O₂ molecules and Cl₂ molecules.", "No moments survive from a start with parallel spins.", "The band gap is direct, at the zone-boundary point k = (0.5, 0.5, 0). Here k is in the reciprocal axes of the conventional cell."]}, "run_times": {"relaxation_and_ground_state": ["The learned potential PET-MAD, first guess at the structure, which DFT may not use (37 atoms): 24 s on 4 vCPUs (Intel Xeon).", "r²SCAN+rVV10 single point, 3 runs (37 atoms): from 8 s (18 k-points) to 15 s (3×3×3 k-mesh, spin-polarised) on 16 vCPUs (Intel Xeon), summing to 36 s.", "r²SCAN+rVV10 relaxation, 4 runs (37 atoms): from 19 s (18 k-points, 8 steps) to 34 s (3×3×3 k-mesh, 12 steps) on 16 vCPUs (Intel Xeon), summing to 1.8 min.", "r²SCAN+rVV10 single point with band energies, 2 runs (37 atoms, 36 k-points): 11 s (bands at 26 k-points) and 22 s (bands at 106 k-points) on 16 vCPUs (Intel Xeon).", "r²SCAN+rVV10+SOC single point with band energies, 2 runs (37 atoms, 18 k-points): 22 s (bands at 14 k-points) and 35 s (with a search for the band edges over many further k-points) on 16 vCPUs (Intel Xeon).", "Together these used 64 vCPU-minutes."]}}